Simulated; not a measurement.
{"material": "amorphous SiO₂/largely crystalline HfO₂ with an oxide layer of 75% B and 25% Ba", "family": "dipole layers between amorphous silica and largely crystalline hafnia", "design": {"dopant": "B", "codopant": "Ba", "share": 25}, "added_cations_1e14_per_cm2": {"B": 5.44, "Ba": 1.81}, "method": "Learned potentials made this structure. NEP89 quenched the two films, and PET-MAD relaxed them, and then, with every mass set to 25 u, melted the middle of the stack at 5000 K, held it at 3200 K for 4.5 ps, cooled it to 1400 K in 9 ps and then to 100 K, and relaxed it. r²SCAN at 500 eV (PAW, Γ point, dipole correction) then relaxed it for up to 12 steps, towards 0.12 eV/Å. Atoms tagged 0 stayed where the potentials put them, and those tagged 2 moved as one body. The undoped stacks' and crystalline oxides' values were calculated beforehand in the DFT code, with the same PAW files. A threshold shift is the vacuum step of a blank, which is the same stack with a layer of HfO₂, less this stack's.", "check_against_measurements": "This method missed its check: for six elements, differences between mean shifts were 0.32 V off, where 0.25 was allowed and predicting no change gives 0.44. That supports a large change's direction, and not its size. The other quantities are unchecked. No measured shift was compared for B. No measured shift was compared for Ba.", "limits": "There is no silicon channel, gate metal or fixed charge, and the layer was put at the interface by hand. The potentials have no explicit long-range electrostatics. PET-MAD's energies favour large dipoles more than r²SCAN's do, so it probably exaggerates differences between layers. The slab's free faces can set its gap. The melt's height is fixed by an assumed volume for each oxide, which the added thickness mostly repeats.", "note": "This is one small glass. Its step scatters from glass to glass by 0.6 to 1.2 V, depending on the layer, so only the mean of many is a prediction. A state's shares are as the DFT code divides it among the atoms, and another division would give other shares.", "zero_of_the_shifts": "The blank only adds HfO₂ to HfO₂, which should shift nothing, yet its vacuum step lies 0.26 ± 0.05 V from that of the stack with no layer, for an unknown cause. So the zero of these shifts is unsure by about that much, and those from the blank were mostly more negative than the measured ones.", "threshold_shift_of_all_cells_V": {"mean": -0.662, "standard_error": 0.083, "cells": 128, "mean_from_the_stack_with_no_layer": -0.397}, "r2SCAN": {"vacuum_step_hafnia_less_silica_eV": -2.13, "slab_gap_eV": 3.318, "highest_filled_state_shares": {"O": 0.92, "Si": 0.0, "Hf": 0.01, "B": 0.04, "Ba": 0.03}, "lowest_empty_state_shares": {"O": 0.4, "Si": 0.0, "Hf": 0.6, "B": 0.0, "Ba": 0.0}, "threshold_shift_V": 0.702, "largest_force_left_eV_per_angstrom": 0.101, "dopants": {"B": {"effective_coordination_number": 2.9, "oxygen_bond_angstrom": 1.371, "share_of_its_oxygens_on_Si": 0.18, "share_of_its_oxygens_on_Hf": 0.76}, "Ba": {"effective_coordination_number": 6.23, "oxygen_bond_angstrom": 2.738, "share_of_its_oxygens_on_Si": 0.64, "share_of_its_oxygens_on_Hf": 0.29}}, "Si_O_Si_bridges": 46, "oxygens_on_one_Si": 5, "O_O_bonds": 0}, "structure_from_the_learned_potentials": {"cell_angstrom": [10.5, 10.5, 29.0], "elements": "O Si Si Si O O O Si O O O Si Si O Si O Si Si Si O Si O O Si O O O Si Si O O O O O Si O O Si O O Si O O O O Si O O Si O O O O Si O Si O O O Si Si O O Si O O O O O O O O O O O O O O O Hf O O O Hf O O O Hf O O Hf O Hf O O O O Hf O O O Hf O O Hf O O Hf Hf Hf O O O Hf O Hf O O O O O Hf Hf Hf Hf O O O Hf Hf O O Hf O O O Hf Hf Hf O Hf O O O O O O B O O O Ba B B B Ba O O O B O B O", "tags": "0011110000011011100100011010011000111010011111001101010011111000110111101221211111121212122121112112222112212112212122121212211112221222112122211111111111111111111", "positions_angstrom": [[3.377, 3.662, 5.978], [4.443, 4.417, 6.962], [7.276, 6.745, 9.064], [3.492, 1.741, 13.385], [7.81, 7.113, 12.818], [1.666, 6.869, 12.366], [4.053, 10.207, 8.427], [3.452, 9.07, 7.424], [10.32, 10.194, 5.792], [0.429, 7.787, 7.075], [9.6, 4.135, 7.29], [3.445, 9.537, 12.555], [4.828, 0.072, 9.805], [0.727, 4.237, 5.334], [4.953, 4.35, 12.42], [4.615, 1.69, 9.921], [0.999, 8.11, 11.512], [1.226, 7.245, 8.423], [0.24, 4.218, 8.408], [3.808, 5.38, 12.843], [5.361, 7.169, 6.906], [0.87, 9.965, 8.247], [9.397, 2.346, 5.301], [8.501, 8.565, 12.722], [0.776, 1.267, 10.096], [4.699, 8.564, 6.52], [8.282, 2.493, 11.447], [9.644, 3.925, 5.703], [10.428, 0.563, 8.922], [1.984, 9.357, 11.729], [9.08, 10.466, 9.551], [4.219, 6.012, 6.839], [7.773, 5.666, 7.934], [6.551, 6.678, 5.914], [1.454, 2.295, 11.148], [4.641, 2.91, 13.137], [10.012, 3.816, 9.76], [0.819, 9.331, 6.746], [1.792, 4.617, 15.965], [2.749, 7.837, 8.262], [1.814, 3.294, 6.181], [8.138, 8.095, 9.387], [2.395, 1.568, 12.225], [4.303, 0.347, 13.256], [6.443, 4.866, 12.781], [3.066, 6.754, 13.194], [6.019, 4.172, 6.569], [0.948, 5.666, 8.52], [7.819, 9.587, 9.987], [6.421, 10.25, 9.555], [9.992, 1.498, 7.668], [10.078, 8.387, 12.338], [1.41, 1.772, 5.771], [4.02, 3.192, 9.867], [2.364, 9.515, 6.296], [7.235, 5.285, 6.424], [4.022, 8.008, 12.895], [2.471, 3.268, 10.343], [0.744, 7.752, 9.945], [9.438, 3.536, 11.281], [7.582, 5.727, 11.99], [4.112, 3.984, 8.487], [5.928, 7.349, 8.434], [10.37, 1.303, 6.087], [7.057, 6.021, 10.484], [0.344, 3.087, 12.008], [1.483, 3.366, 7.779], [7.781, 9.518, 11.635], [4.324, 9.778, 11.086], [9.01, 4.995, 11.913], [4.92, 4.099, 10.846], [8.346, 4.826, 5.308], [1.772, 9.849, 16.415], [3.496, 5.272, 21.882], [10.495, 0.021, 21.879], [8.707, 1.384, 20.031], [6.994, 7.799, 21.691], [7.074, 1.353, 18.012], [4.082, 4.868, 15.761], [3.432, 7.894, 19.442], [6.672, 10.211, 15.674], [1.848, 1.389, 19.989], [3.36, 1.521, 17.88], [10.496, 3.798, 23.267], [1.502, 8.794, 19.216], [8.744, 2.504, 23.639], [8.817, 3.717, 19.133], [1.745, 1.135, 22.161], [8.897, 9.83, 16.439], [5.244, 7.757, 23.647], [3.496, 3.797, 23.264], [3.9, 9.646, 18.651], [5.247, 1.134, 22.161], [9.579, 7.301, 17.648], [1.876, 6.381, 20.067], [6.952, 6.442, 18.012], [3.494, 2.546, 21.678], [8.533, 10.495, 18.349], [5.232, 1.504, 19.988], [1.749, 4.944, 23.698], [3.495, 0.019, 21.875], [8.745, 6.39, 22.178], [1.744, 2.504, 23.632], [1.638, 3.924, 19.939], [3.301, 3.017, 16.432], [8.746, 10.201, 23.695], [10.496, 5.274, 21.886], [7.118, 7.808, 19.524], [10.494, 9.054, 23.274], [1.962, 0.042, 18.288], [7.348, 2.942, 15.409], [5.245, 2.503, 23.633], [10.488, 2.55, 21.68], [8.756, 5.384, 17.938], [5.246, 4.943, 23.697], [10.378, 7.571, 19.443], [10.486, 7.801, 21.692], [8.742, 7.758, 23.653], [0.855, 3.104, 17.461], [6.994, 2.547, 21.679], [6.666, 3.962, 17.511], [8.745, 1.137, 22.164], [6.959, 2.716, 19.498], [5.247, 6.386, 22.175], [6.997, 3.796, 23.266], [8.885, 9.003, 19.662], [5.257, 6.87, 19.978], [0.229, 5.498, 18.839], [5.347, 0.197, 17.263], [3.495, 9.052, 23.27], [6.997, 5.272, 21.883], [1.746, 10.2, 23.692], [0.016, 2.496, 19.423], [5.244, 10.199, 23.693], [1.742, 7.758, 23.645], [8.747, 4.945, 23.699], [5.148, 5.39, 18.27], [3.61, 2.726, 19.637], [6.995, 9.052, 23.273], [5.4, 4.073, 19.821], [1.745, 6.387, 22.175], [6.996, 0.019, 21.879], [3.493, 7.797, 21.69], [8.651, 6.452, 20.025], [3.74, 6.789, 17.908], [3.558, 4.089, 18.167], [8.387, 9.287, 14.193], [7.921, 9.769, 15.488], [4.058, 10.081, 15.915], [6.64, 9.371, 18.369], [9.913, 4.764, 16.416], [7.035, 1.517, 13.339], [1.302, 5.177, 19.585], [6.503, 3.056, 16.38], [0.602, 4.169, 16.646], [0.222, 8.048, 15.335], [2.774, 2.08, 14.774], [5.258, 2.308, 16.429], [2.444, 9.492, 14.176], [2.877, 5.429, 15.523], [10.487, 0.736, 18.319], [2.809, 9.824, 15.446], [2.604, 6.555, 14.786]]}, "structure_after_r2SCAN": {"cell_angstrom": [10.5, 10.5, 29.0], "elements": "O Si Si Si O O O Si O O O Si Si O Si O Si Si Si O Si O O Si O O O Si Si O O O O O Si O O Si O O Si O O O O Si O O Si O O O O Si O Si O O O Si Si O O Si O O O O O O O O O O O O O O O Hf O O O Hf O O O Hf O O Hf O Hf O O O O Hf O O O Hf O O Hf O O Hf Hf Hf O O O Hf O Hf O O O O O Hf Hf Hf Hf O O O Hf Hf O O Hf O O O Hf Hf Hf O Hf O O O O O O B O O O Ba B B B Ba O O O B O B O", "tags": "0011110000011011100100011010011000111010011111001101010011111000110111101221211111121212122121112112222112212112212122121212211112221222112122211111111111111111111", "positions_angstrom": [[3.377, 3.662, 5.978], [4.443, 4.417, 6.962], [7.28, 6.736, 9.056], [3.624, 1.6, 13.302], [7.919, 7.062, 12.814], [1.762, 6.821, 12.375], [4.053, 10.207, 8.427], [3.452, 9.07, 7.424], [10.32, 10.194, 5.792], [0.429, 7.787, 7.075], [9.6, 4.135, 7.29], [3.651, 9.382, 12.452], [4.91, 0.021, 9.749], [0.727, 4.237, 5.334], [5.061, 4.234, 12.351], [4.68, 1.627, 9.906], [1.124, 8.059, 11.479], [1.226, 7.245, 8.423], [0.24, 4.218, 8.408], [3.828, 5.205, 12.663], [5.361, 7.169, 6.906], [0.87, 9.965, 8.247], [9.397, 2.346, 5.301], [8.631, 8.491, 12.642], [0.813, 1.256, 10.087], [4.699, 8.564, 6.52], [8.379, 2.419, 11.428], [9.644, 3.925, 5.703], [10.428, 0.563, 8.922], [2.146, 9.271, 11.699], [9.115, 10.451, 9.576], [4.219, 6.012, 6.839], [7.773, 5.666, 7.934], [6.551, 6.678, 5.914], [1.53, 2.251, 11.144], [4.75, 2.802, 13.086], [10.04, 3.801, 9.764], [0.819, 9.331, 6.746], [2.194, 4.404, 15.82], [2.749, 7.837, 8.262], [1.814, 3.294, 6.181], [8.184, 8.067, 9.329], [2.446, 1.487, 12.226], [4.469, 0.238, 13.102], [6.495, 4.844, 12.778], [3.225, 6.622, 13.075], [6.019, 4.172, 6.569], [0.948, 5.666, 8.52], [7.866, 9.542, 9.943], [6.499, 10.233, 9.472], [9.992, 1.498, 7.668], [10.201, 8.336, 12.266], [1.41, 1.772, 5.771], [4.106, 3.136, 9.838], [2.364, 9.515, 6.296], [7.235, 5.285, 6.424], [4.217, 7.827, 12.717], [2.58, 3.214, 10.374], [0.782, 7.732, 9.943], [9.512, 3.489, 11.286], [7.646, 5.685, 11.982], [4.112, 3.984, 8.487], [5.928, 7.349, 8.434], [10.37, 1.303, 6.087], [7.11, 6.023, 10.491], [0.434, 3.069, 11.996], [1.483, 3.366, 7.779], [7.841, 9.428, 11.592], [4.486, 9.626, 10.988], [9.06, 4.933, 11.93], [5.109, 3.974, 10.782], [8.346, 4.826, 5.308], [2.157, 9.567, 16.328], [3.99, 5.053, 21.712], [10.988, -0.198, 21.709], [9.172, 1.182, 19.873], [7.488, 7.58, 21.522], [7.52, 1.166, 17.863], [4.454, 4.686, 15.53], [3.904, 7.676, 19.285], [7.022, 10.092, 15.606], [2.321, 1.178, 19.839], [3.812, 1.324, 17.74], [10.989, 3.579, 23.098], [1.982, 8.585, 19.097], [9.238, 2.285, 23.47], [9.29, 3.51, 18.976], [2.239, 0.915, 21.992], [9.269, 9.657, 16.308], [5.738, 7.537, 23.478], [3.99, 3.577, 23.095], [4.354, 9.447, 18.538], [5.741, 0.914, 21.992], [10.074, 7.083, 17.466], [2.371, 6.154, 19.895], [7.435, 6.248, 17.858], [3.988, 2.326, 21.509], [8.973, 10.304, 18.214], [5.706, 1.291, 19.809], [2.243, 4.725, 23.529], [3.989, -0.201, 21.706], [9.239, 6.171, 22.009], [2.238, 2.285, 23.463], [2.124, 3.711, 19.787], [3.728, 2.842, 16.278], [9.239, 9.982, 23.526], [10.99, 5.055, 21.717], [7.598, 7.605, 19.361], [10.988, 8.834, 23.105], [2.418, -0.179, 18.151], [7.771, 2.788, 15.241], [5.739, 2.284, 23.464], [10.982, 2.33, 21.511], [9.228, 5.175, 17.777], [5.74, 4.724, 23.528], [10.864, 7.354, 19.26], [10.98, 7.582, 21.523], [9.236, 7.538, 23.484], [1.305, 2.893, 17.326], [7.488, 2.328, 21.51], [7.1, 3.757, 17.368], [9.238, 0.918, 21.995], [7.431, 2.525, 19.336], [5.741, 6.166, 22.006], [7.49, 3.577, 23.097], [9.372, 8.778, 19.475], [5.74, 6.655, 19.821], [0.711, 5.274, 18.668], [5.737, 0.027, 17.179], [3.989, 8.833, 23.101], [7.491, 5.053, 21.714], [2.24, 9.98, 23.523], [0.489, 2.283, 19.254], [5.738, 9.98, 23.524], [2.236, 7.538, 23.476], [9.241, 4.726, 23.53], [5.634, 5.193, 18.134], [4.076, 2.526, 19.471], [7.489, 8.832, 23.104], [5.866, 3.872, 19.686], [2.239, 6.168, 22.006], [7.49, -0.2, 21.709], [3.987, 7.578, 21.521], [9.143, 6.242, 19.858], [4.232, 6.593, 17.748], [4.033, 3.905, 18.01], [8.652, 9.233, 14.089], [8.263, 9.657, 15.387], [4.432, 9.905, 15.818], [7.084, 9.19, 18.272], [10.32, 4.499, 16.256], [7.152, 1.354, 13.251], [1.785, 4.958, 19.412], [6.931, 2.875, 16.214], [1.022, 3.932, 16.484], [0.535, 7.916, 15.105], [3.008, 1.812, 14.765], [5.681, 2.137, 16.263], [2.78, 9.284, 14.101], [3.239, 5.245, 15.355], [10.947, 0.521, 18.18], [3.188, 9.606, 15.362], [2.911, 6.405, 14.698]]}, "run_times": ["melt and quench of 2 cells with the learned potential PET-MAD, 64 runs (163 atoms): 2,264 to 5,945 s each on 4 vCPUs (AMD EPYC, Intel Xeon).", "r²SCAN relaxation, 128 runs (163 atoms): 100 to 1,123 s each on 16 vCPUs (AMD EPYC, Intel Xeon).", "HSE06 single point, 4 runs (163 atoms): 363 to 443 s each on 16 vCPUs (AMD EPYC)."]}